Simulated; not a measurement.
{"formula": "BiPd2O4", "space_group": "P-1", "property": "surface energy and work function", "of": {"face": "(1 0 0)", "terminations": ["O, with BiO at 0.16 Å beneath it as cut", "O, with O at 0.63 Å and 3 Pd at 0.72 Å beneath it as cut"]}, "method": {"name": "r²SCAN on a slab", "program": "dft", "known_error": "In our r²SCAN tests, work functions were 0.2 eV too low on average and up to 0.7 (37 faces of 16 crystals), and five elements' mean surface energies within 21% of measurement; compounds' are untested."}, "notes": ["Those differ slightly, which adds to the error of any difference between the runs, and can by itself fail a check.", "The slab was started in the crystal's magnetic order, and no other was tried at the face.", "The surface stress is rough: in our test on one face of a metal, it went from 0.8 to 1.9 N/m with the mesh and the thickness.", "The cut breaks 8.4 Bi–O (2.28 to 2.67 Å) and 5.6 Pd–O (2.02 to 2.05 Å) bonds per nm², for the two new faces together.", "The slab's two sides differ, so its energy and stress are their means, and any pair of numbers is in the order of the terminations.", "The slab is bare and stoichiometric. A learned potential (PET-OMat) chose its cut and starting positions, from which r²SCAN relaxed it, with its middle held. A reconstruction may have been missed, and no other thickness was tried.", "The values leave out spin–orbit coupling."], "structure": {"cell": {"a": 5.735, "b": 6.07, "c": 6.44, "alpha": 114.6, "beta": 95.96, "gamma": 111.5}, "sites": [["Bi", "2i", 0.3594, 0.7409, 0.6488], ["Pd", "1a", 0, 0, 0], ["Pd", "1b", 0, 0, 0.5], ["Pd", "1c", 0, 0.5, 0], ["Pd", "1e", 0.5, 0.5, 0], ["O", "2i", 0.0172, 0.3676, 0.2445], ["O", "2i", 0.141, 0.8962, 0.2273], ["O", "2i", 0.3355, 0.3615, 0.6462], ["O", "2i", 0.3746, 0.1456, 0.9916]], "relaxed_in": "r²SCAN", "starting_structure": "a calculated one from the Materials Project", "slab": {"atoms": 42, "thickness_A": 15.3, "surface_cell": {"a": 6.07, "b": 6.44, "gamma": 114.6}}}, "values": {"mean_surface_energy_J_per_m2": 0.88, "work_function_eV": [4.68, 5.79], "mean_tensile_surface_stress_averaged_over_directions_N_per_m": 1.3, "outer_atoms_move_out_from_slab_middle_A": [{"O": -0.16}, {"O": -0.07}]}, "ground_state": {"method": "r²SCAN", "program": "dft", "energy_above_hull_meV_per_atom": 0, "magnetic_order": "none"}, "notes_on_the_results": {"notes": ["The slab has a gap of 0.11 eV, at whose middle the Fermi level is taken."]}, "run_times": {"this_property": ["The learned potential PET-OMat, first guess at the structure, which DFT may not use (14 atoms): 13 s on 4 vCPUs (AMD EPYC).", "The learned potential PET-OMat, screening and relaxations of candidate slabs, 4 runs (at most 96 atoms): from 70 s (1 face) to 6.0 min (12 faces) on 16 vCPUs, summing to 11 min.", "r²SCAN relaxation in a fixed cell, 4 runs (spin-polarised, cell with vacuum): from 2.8 min (28 atoms, 42 k-points, 6 steps) to 5.1 min (28 atoms, 42 k-points, 10 steps) on 16 vCPUs (AMD EPYC), summing to 16 min.", "r²SCAN single point, 11 runs (spin-polarised): from 2.2 min (14 atoms, 1,040 k-points) to 5.5 min (42 atoms, 81 k-points, cell with vacuum) on 16 vCPUs (AMD EPYC), summing to 36 min.", "r²SCAN single point with band energies (42 atoms, 81 k-points, bands at 20 k-points, spin-polarised, cell with vacuum): 6.2 min on 16 vCPUs (AMD EPYC).", "r²SCAN single point (56 atoms, 45 k-points, spin-polarised, cell with vacuum): 11 min on 16 vCPUs (AMD EPYC).", "Together these used 21 vCPU-hours.", "These runs were for 4 cuts of its faces together."]}}